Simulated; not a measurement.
{"formula": "KTlB2Cl8", "space_group": "R-3", "property": "electric field gradients and quadrupole couplings", "method": {"name": "r²SCAN+rVV10", "program": "dft", "known_error": "In our tests on 74 crystals, 83 quadrupole couplings of various elements lay typically 10% from the measured ones, and within 25% four times in five, though small ones can be far off."}, "notes": ["The gradients are for atoms at rest. Vzz is the tensor's principal value of largest size. A coupling is the size of eQVzz/h, for the isotope's tabulated quadrupole moment Q (Stone, IAEA, INDC(NDS)-0833, 2021). A site's number counts its element's sites in the structure's order.", "Spin–orbit coupling is left out, which can move the gradients at and beside Tl. In our tests it moved some heavy elements' by next to nothing, and Bi's in Bi₂Se₃ by over half.", "We haven't compared a gradient at Tl with measurement, so the known error doesn't cover it.", "The remaining notes are on the crystal's structure and ground state.", "Without spin–orbit coupling, the gap in r²SCAN+rVV10 of a halide of Tl or Pb is typically about 10% too narrow.", "With spin–orbit coupling a gap in r²SCAN+rVV10 is usually too narrow, so it needn't be nearer the real one than the gap without."], "values": {"sites": {"K": {"Vzz_1e21_V_per_m2": -0.08, "asymmetry": 0.0, "isotope": "39K", "quadrupole_coupling_size_MHz": 0.116, "highest_NQR_line_MHz": 0.058}, "Tl": {"Vzz_1e21_V_per_m2": -5.34, "asymmetry": 0.0}, "B": {"Vzz_1e21_V_per_m2": -0.166, "asymmetry": 0.0, "isotope": "11B", "quadrupole_coupling_size_MHz": 0.163, "highest_NQR_line_MHz": 0.082}, "Cl1": {"Vzz_1e21_V_per_m2": 21.9, "asymmetry": 0.0, "Vzz_axis": "along c (towards a neighbouring B)", "isotope": "35Cl", "quadrupole_coupling_size_MHz": 43.2, "highest_NQR_line_MHz": 21.6}, "Cl2": {"Vzz_1e21_V_per_m2": 20.9, "asymmetry": 0.11, "Vzz_axis": "towards a neighbouring B", "isotope": "35Cl", "quadrupole_coupling_size_MHz": 41.4, "highest_NQR_line_MHz": 20.7}}}, "structure": {"cell": {"a": 6.244, "c": 26.684}, "sites": [["K", "3a", 0, 0, 0], ["Tl", "3b", 0, 0, 0.5], ["B", "6c", 0, 0, 0.2413], ["Cl", "6c", 0, 0, 0.1722], ["Cl", "18f", 0.0247, 0.4274, 0.932]], "relaxed_in": "r²SCAN+rVV10", "starting_structure": "a calculated one from the Alexandria database"}, "ground_state": {"method": "r²SCAN+rVV10", "program": "dft", "energy_above_hull_meV_per_atom": 0, "magnetic_order": "none"}, "notes_on_the_results": {"notes": ["By Löwdin's projections, Cl1's p orbital along the axis of Vzz holds 1.48 electrons, and the two across it 1.89 each on average; Cl2's p orbital along the axis of Vzz holds 1.49 electrons, and the two across it 1.91 each on average. These counts move charge from anions to cations, so they compare only between sites with like neighbours, and to about 0.03 electron. In our tests such counts followed large changes of a gradient, but not always those of about 10%."]}, "run_times": {"this_property": ["r²SCAN+rVV10 single point with electric field gradients (12 atoms, 196 k-points): 12 s on 16 vCPUs (Intel Xeon).", "r²SCAN+rVV10 single point (12 atoms, 196 k-points): 7 s on 16 vCPUs (Intel Xeon).", "Together these used 5.1 vCPU-minutes."]}}